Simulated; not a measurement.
{"formula": "K3YSb2O6", "space_group": "P-3m1", "property": "electric field gradients and quadrupole couplings", "method": {"name": "r²SCAN", "program": "dft", "known_error": "In our tests on 74 crystals, 83 quadrupole couplings of various elements lay typically 10% from the measured ones, and within 25% four times in five, though small ones can be far off."}, "notes": ["The gradients are for atoms at rest. Vzz is the tensor's principal value of largest size. A coupling is the size of eQVzz/h, for the isotope's tabulated quadrupole moment Q (Stone, IAEA, INDC(NDS)-0833, 2021). A site's number counts its element's sites in the structure's order.", "Spin–orbit coupling is left out, which can move the gradients at and beside Sb. In our tests it moved some heavy elements' by next to nothing, and Bi's in Bi₂Se₃ by over half.", "The remaining notes are on the crystal's structure and ground state.", "The gap in r²SCAN is typically 20 to 30% too narrow, by our tests."], "values": {"sites": {"K1": {"Vzz_1e21_V_per_m2": -3.88, "asymmetry": 0.0, "isotope": "39K", "quadrupole_coupling_size_MHz": 5.66, "highest_NQR_line_MHz": 2.83}, "K2": {"Vzz_1e21_V_per_m2": 0.91, "asymmetry": 0.0, "isotope": "39K", "quadrupole_coupling_size_MHz": 1.33, "highest_NQR_line_MHz": 0.667}, "Y": {"Vzz_1e21_V_per_m2": -1.91, "asymmetry": 0.0}, "Sb": {"Vzz_1e21_V_per_m2": -31.7, "asymmetry": 0.0, "Vzz_axis": "along c", "isotope": "121Sb", "quadrupole_coupling_size_MHz": 417, "highest_NQR_line_MHz": 125}, "O": {"Vzz_1e21_V_per_m2": 7.51, "asymmetry": 0.17, "isotope": "17O", "quadrupole_coupling_size_MHz": 4.65, "highest_NQR_line_MHz": 1.39}}}, "structure": {"cell": {"a": 6.045, "c": 7.094}, "sites": [["K", "1a", 0, 0, 0], ["K", "2d", "1/3", "2/3", 0.3549], ["Y", "1b", 0, 0, 0.5], ["Sb", "2d", "1/3", "2/3", 0.8236], ["O", "6i", 0.1726, 0.8274, 0.6902]], "relaxed_in": "r²SCAN", "starting_structure": "a calculated one from the Alexandria database"}, "ground_state": {"method": "r²SCAN", "program": "dft", "energy_above_hull_meV_per_atom": 0, "magnetic_order": "none"}, "notes_on_the_results": {"notes": ["By Löwdin's projections, Sb's p orbital along the axis of Vzz holds 1.02 electrons, and the two across it 0.60 each on average. These counts move charge from anions to cations, so they compare only between sites with like neighbours, and to about 0.03 electron. In our tests such counts followed large changes of a gradient, but not always those of about 10%."]}, "run_times": {"this_property": ["r²SCAN single point with electric field gradients (12 atoms, 180 k-points): 11 s on 4 vCPUs (Intel Xeon).", "r²SCAN single point (12 atoms, 180 k-points): 17 s on 4 vCPUs (Intel Xeon).", "Together these used 1.9 vCPU-minutes."]}}